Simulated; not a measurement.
{"formula": "Mg2SiO4", "space_group": "Fd-3m", "property": "point defect", "of": {"defect": "Mg vacancy"}, "method": {"name": "r²SCAN supercell at one k-point, searched from several starting structures in PBEsol, corrected for its size, and set against HSE06's band edges", "program": "VASP 6.6.1, with our DFT code for the band edges and the permittivity, and pydefect 0.10.1 for the correction", "known_error": "This sort of defect wasn't checked systematically, but donors' levels deeper than 0.1 eV were 0.4 eV from measured ones on average, and anion vacancies' 0.6 eV, and localised holes were up to 0.8 eV too deep; formation energies were 0.5 eV off for Schottky and Frenkel pairs, nearly all in halides, and a like calculation of neutral oxygen vacancies was 0.8 eV off."}, "notes": ["At a charge of 0 or above, the vacancy's holes can bond the anions around it in many ways. So further starting structures brought those anions together, or moved one towards the empty site. The most promising new structures, if any, were also relaxed in r²SCAN, and count where it finds them clearly lower. A still lower one isn't ruled out.", "The remaining notes are on the crystal's structure and ground state.", "A real form can lie above another if it is made at high pressure or temperature. DFT can also misrank two forms, as r²SCAN puts rutile above anatase, and hcp Co above bcc.", "The gap in r²SCAN is typically 20 to 30% too narrow, by our tests."], "caution": "Some of these results are doubtful; see the notes after them.", "structure": {"origin_choice": 2, "cell": {"a": 8.061}, "sites": [["Mg", "16c", 0, 0, 0], ["Si", "8b", 0.375, 0.375, 0.375], ["O", "32e", 0.2558, 0.2558, 0.2558]], "relaxed_in": "r²SCAN", "starting_structure": "a calculated one from the Materials Project"}, "values": {"host_band_gap_eV": 6.98, "stable_charges": null, "transition_levels": [{"charges": "0/-1", "above_valence_band_eV": null, "below_conduction_band_eV": null}, {"charges": "-1/-2", "above_valence_band_eV": 2.72, "below_conduction_band_eV": 4.26, "kind": "hole localised at the defect"}], "formation_energy_with_fermi_level_at_valence_band_top_eV": {"+2": 4.16, "0": null, "-1": 5.29, "-2": 8.01}, "formation_energy_with_fermi_level_in_mid_gap_eV": 1.03, "growth_for_these_energies": {"favours_the_defect": "most", "chemical_potentials_from_elements_at_0_K_eV": {"Mg": -4.8}, "in_equilibrium_with": ["the phases into which the crystal would decompose, in its place", "solid Mg₁₄Si₅O₂₄", "solid MgSiO₃ from the Materials Project", "solid Mg₃₂Si₁₆O₆₃(O₂)"]}, "opposite_growth": {"chemical_potentials_from_elements_at_0_K_eV": {"Mg": -2.67}, "in_equilibrium_with": ["the phases into which the crystal would decompose, in its place", "solid Mg₁₄Si₅O₂₄", "solid MgSiO₃ from the Materials Project", "solid Mg₃₂Si₁₆O₆₃"], "adds_to_formation_energy_eV": 2.13}, "unpaired_electrons": {"-1": 1, "-2": 0}, "capture_of_a_carrier": {"charge_before": -1, "captures": "electron", "zero_phonon_line_eV": 4.26, "relaxation_energy_eV": 1.35, "mean_phonon_energy_meV": 83, "huang_rhys_factor": 16.4, "classical_barrier_to_nonradiative_capture_eV": 1.57, "emission_peak_if_radiative_eV": 2.91, "emission_width_at_300_K_eV": 0.82}}, "ground_state": {"method": "r²SCAN", "program": "our DFT code", "energy_above_hull_meV_per_atom": 55, "magnetic_order": "none"}, "notes_on_the_results": {"notes": ["Charges from +4 to −2 were calculated, in a supercell of 84 atoms whose images lie 9.9 Å apart. There, at one mean-value k-point, away from Γ, VASP relaxed 38 defect structures with PBEsol, and then, with r²SCAN, the best at each charge that the defect held. A relaxation stops, often at its first step in the second functional, once it is predicted to gain under 4 meV more in the first or 8 meV in the second, and that gain is counted. One that runs out of steps may have up to 50 meV left. The size correction (after Kumagai and Oba) uses a static permittivity of 7.5.", "Aligned by the mean electrostatic potential, HSE06's valence-band top lies 0.89 eV below r²SCAN's, and its conduction-band bottom 0.13 eV above r²SCAN's, whose gap is 5.95 eV with the supercell's settings. Unless it is said below, a deep level stays put while those edges move, so its depth changes by that edge's shift.", "At the level (−1/−2) the hole is localised on a single O (one with 2 Mg and 1 Si neighbours). Its energy is taken from the orbital that it empties, in the distorted cell with that orbital filled, since r²SCAN would spread it out, and moves with the valence-band top from r²SCAN to HSE06.", "At a charge of −2, its 6 nearest O (at first 2.06 Å away) move about 0.1 Å outwards. At a charge of +2, one O atom nearby moves 1.9 Å, into the empty site, and then has 2 O at 1.44 to 1.58 Å. At a charge of −1 the defect has the localised hole. 79% of its orbital is on one O. The O's bond to Si, of 1.61 Å, lengthens by 0.11 Å, and its 2 bonds to Mg, of 1.99 Å, lengthen by 0.14 Å.", "These energies put the crystal 27 meV per atom above its competing phases of other formulas, which is within the functional's error, so it is taken as level with them, which narrows the chemical potentials' range or fixes them.", "At a charge of −1 the defect can capture an electron from the conduction-band bottom, which frees 4.26 eV. The atoms then move, by 1.4 amu^½ Å in mass-weighted distance, and give 1.35 eV to phonons, so the emission peaks at 2.91 eV. Of that relaxation, 0.44 eV is the correction for the cell's size, mostly for the ions' polarisation beyond it. The motion and its forces are only those within the cell. By the forces that set off that motion, the phonons' mean energy is 83 meV, and so the Huang–Rhys factor is 16. That makes the band 0.79 eV wide at half its height in the cold, and 0.82 eV at 300 K. The two states' parabolas cross 1.6 eV up, which is the classical barrier to capture without light. Any error in HSE06's gap passes into these energies. Stiff modes rule the phonons' mean energy, so the Huang–Rhys factor is a lower bound. In our tests in GaN, this method's emission peaks were 0.15 to 0.9 eV too low.", "These further numbers aren't settled. States at a charge of +1 and 0 aren't counted, since this method can't put a further, loosely held hole on the same footing as the trapped first one. If they are counted, then by r²SCAN's own states, at +4, +3, +2, +1, 0, −1 and −2, without the trapped one, (+2/+1) lies 0.96 eV inside the valence band, (+1/0) lies 1.04 eV above the valence-band top and (0/−1) lies 1.59 eV above the valence-band top.", "By this method a hole also traps itself in the perfect crystal, by 0.84 eV, so no more than the rest of its depth binds it to the defect. Whether a charge more positive than 0 is stable isn't known, since that turns on an energy that this method can't give.", "These numbers aren't settled, and are only for information. The charges that came out stable are +2, −1 and −2. With the Fermi level at the valence-band top, the formation energy came out at 5.83 eV at a charge of +4 and 5.04 eV or less at 0. A bound isn't a run's energy, but that of the next charge with a weakly bound carrier added. Counted from the valence-band top, the runs put the level (+2/−1) at 0.38 eV.", "O₂ is taken as no richer than at 1000 K and 1 bar, and all else is at 0 K. With the Fermi level less than 2.98 eV below the conduction-band bottom its energy is below zero, so it would form until it had pushed the Fermi level back.", "Only the nearest neighbours are listed, so longer bonds may be left out. HSE06 often makes so wide a gap too narrow, by a few tenths of an eV or, in the widest, by over 2 eV, so levels may lie further from one edge or both than is given, and one just inside the true gap may be missed. The edges' error also passes into the formation energies of charged states, and of those with a shallow or localised carrier.", "The remaining notes are on the crystal's structure and ground state.", "The crystal lies 55 meV per atom above another structure of this formula, a measured one (COD 9014297) in space group Pnma."]}, "run_times": {"this_property": ["Our DFT code, r²SCAN single point (14 atoms, 4×4×4 k-mesh): 2 s on 4 vCPUs (AMD EPYC 9R45).", "Our DFT code, HSE06 single point with band energies (14 atoms, 4×4×4 k-mesh, bands at 1 k-point): 18 s on 16 vCPUs (AMD EPYC).", "Our DFT code, r²SCAN single point with band energies (14 atoms, 5×5×5 k-mesh, bands at 4 k-points): 6 s on 4 vCPUs (AMD EPYC).", "Our DFT code, r²SCAN DFPT Γ-point phonons, permittivity and Born charges with their ground state (14 atoms, 4×4×4 k-mesh, further k-points of its own for the field's response): 22 s on 4 vCPUs (AMD EPYC 9R45).", "pydefect, finite-size charge corrections, 49 runs: 2 to 5 s each on 4 vCPUs (AMD EPYC), summing to 2.1 min.", "Its runs, timed or not, include those on the perfect crystal, and any on an element, but not those behind its hull of competing phases."]}}